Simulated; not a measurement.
{"formula": "K2UGeO6", "space_group": "P4_2/m", "property": "spin–orbit splittings at the band edges", "method": {"name": "r²SCAN with spin–orbit coupling", "program": "dft", "known_error": "In our tests on 11 semiconductors with no atom heavier than tellurium, r²SCAN's split-off energies were typically 5% under the measured ones (in Carrier and Wei, arXiv:cond-mat/0403409), while its gaps are usually too narrow, and its spin splittings have had only one test against measurement (Sakano et al., arXiv:1205.3005)."}, "notes": ["The bands, and so the gap, were made self-consistent with spin–orbit coupling, with no atom moved.", "The crystal has an inversion, which with time reversal keeps every level twofold, so no band's spins are split.", "The remaining notes are on the crystal's structure and ground state.", "Where empty 5f levels set the gap, that in r²SCAN can be far narrower than a hybrid functional's, and we haven't tested it against measurement.", "With spin–orbit coupling a gap in r²SCAN is usually too narrow, so it needn't be nearer the real one than the gap without."], "structure": {"cell": {"a": 5.772, "c": 9.747}, "sites": [["K", "2c", 0, 0.5, 0], ["K", "2e", 0, 0, 0.25], ["U", "2d", 0, 0.5, 0.5], ["Ge", "2f", 0.5, 0.5, 0.25], ["O", "4j", 0.2056, 0.1197, 0], ["O", "8k", 0.2657, 0.3852, 0.3447]], "relaxed_in": "r²SCAN", "starting_structure": "a calculated one from the Open Quantum Materials Database"}, "values": {"r²SCAN_gap_without_the_coupling_eV": 2.55, "r²SCAN_gap_with_the_coupling_eV": 2.28, "valence_top_at": "Γ", "conduction_bottom_at": "R", "valence_spin_splitting_meV": 0, "valence_spin_splitting_coefficient_α_eV_Å": 0, "conduction_spin_splitting_meV": 0, "conduction_spin_splitting_coefficient_α_eV_Å": 0}, "ground_state": {"method": "r²SCAN", "program": "dft", "energy_above_hull_meV_per_atom": 0, "magnetic_order": "none"}, "notes_on_the_results": {"notes": ["Without the coupling, neither edge is a threefold level that lies clear of the other bands, so no split-off energy is given."]}, "run_times": {"this_property": ["r²SCAN+SOC single point with band energies (20 atoms, 36 k-points, with a search for the band edges over many further k-points): 4.2 min on 16 vCPUs (AMD EPYC)."]}}